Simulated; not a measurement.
{"formula": "La3BiMn8O20", "space_group": "Pm", "property": "effective masses", "method": {"name": "r²SCAN+U without spin–orbit coupling or phonons, as the bare bands' conductivity masses, averaged over each edge's carriers at 300 K", "program": "The DFT code and BoltzTraP2 26.3.1"}, "notes": ["A carrier's mass is the harmonic mean over directions.", "The distance to the next band is the least at one k-point, among the states within 0.1 eV of the edge.", "Spin–orbit coupling on its heavy atoms can change the masses markedly.", "The moments are held in their order, which a real crystal may have lost at 300 K. Another order, even of nearly the same energy, can halve or double a heavy mass.", "Values are capped at 50 mₑ. A heavier mass is only rough, and the interpolation's noise can make it far too light.", "These masses can depend strongly on the U, and with the same U two codes differed by a quarter in one of our tests. Real carriers in such a crystal may hop as small polarons, which are left out.", "The remaining notes are on the crystal's structure and ground state.", "In our tests on oxides, the gap in r²SCAN with a U missed measured ones by 0.5 eV on average, and was about as often too wide as too narrow.", "r²SCAN+U can choose the wrong magnetic order, or give one to a crystal that really has none."], "caution": "Some of these results are doubtful; see the notes after them.", "structure": {"cell": {"a": 7.649, "b": 5.751, "c": 8.681, "beta": 90.16}, "sites": [["La", "1a", 0, 0, 0], ["La", "1a", 0.2107, 0, 0.4955], ["La", "1a", 0.5034, 0, 0.841], ["Bi", "1a", 0.7033, 0, 0.3417], ["Mn", "1b", 0.2688, 0.5, 0.8174], ["Mn", "1b", 0.452, 0.5, 0.5209], ["Mn", "1b", 0.7678, 0.5, 0.0206], ["Mn", "1b", 0.943, 0.5, 0.3202], ["Mn", "2c", 0.3607, 0.2591, 0.1686], ["Mn", "2c", 0.8583, 0.2593, 0.6686], ["O", "1a", 0.0103, 0, 0.7206], ["O", "1a", 0.2086, 0, 0.2198], ["O", "1a", 0.5153, 0, 0.1195], ["O", "1a", 0.7051, 0, 0.6151], ["O", "1b", 0.0077, 0.5, 0.7325], ["O", "1b", 0.2111, 0.5, 0.234], ["O", "1b", 0.5101, 0.5, 0.1055], ["O", "1b", 0.7088, 0.5, 0.6073], ["O", "2c", 0.263, 0.2524, 0.9643], ["O", "2c", 0.3581, 0.2821, 0.6676], ["O", "2c", 0.4632, 0.2506, 0.3734], ["O", "2c", 0.7618, 0.2518, 0.8741], ["O", "2c", 0.8554, 0.282, 0.1708], ["O", "2c", 0.955, 0.2537, 0.4657]], "relaxed_in": "r²SCAN+U (U = 1.7 eV on Mn)", "starting_structure": "a calculated one from the Materials Project"}, "values": {"electron_mass_mₑ": 5.9, "electron_masses_by_direction_mₑ": {"along b": 2.3, "at 4° from [10−1]": 14, "at 11° from [101]": "over 50"}, "electron_density_of_states_mass_mₑ": 4.5, "effective_density_of_conduction_states_at_300_K_per_cm3": 2.4e+20, "distance_to_the_next_conduction_band_of_its_spin_eV": 0.17, "hole_mass_mₑ": 26, "hole_masses_by_direction_mₑ": {"at 3° from [101]": 15, "along b": 36, "at 10° from [10−1]": "over 50"}, "hole_density_of_states_mass_mₑ": 13, "effective_density_of_valence_states_at_300_K_per_cm3": 1.2e+21, "distance_to_the_next_valence_band_of_its_spin_eV": 0.0}, "ground_state": {"method": "r²SCAN+U", "program": "dft", "energy_above_hull_meV_per_atom": 0, "magnetic_order": "antiferromagnetic"}, "notes_on_the_results": {"notes": ["Electrons: 2.31 mₑ along b, 14.4 at 4° from [10−1] and 130 at 11° from [101], with a harmonic mean of 5.87. Their density-of-states mass, with all bands and valleys, is 4.54 mₑ. At the edge's own wavevector, the next band of its spin lies 0.18 eV higher. Among the states within 0.1 eV of the edge, that vertical distance falls to about 0.17 eV.", "The magnetic cell is twice as large as the crystal's primitive cell. That folds the bands, so the next band can be the same one, brought from another wavevector."], "on_the_method": {"known_error": "We have no test on magnets or on bands as narrow as its electrons' and holes', whose masses depend strongly on the functional and the U, and whose real carriers often hop as small polarons."}}, "run_times": {"this_property": ["r²SCAN+U single point with band energies, 8 runs (64 atoms, 60 k-points, spin-polarised): from 2.0 min (bands at 1 k-point) to 11 min (bands at 162 k-points) on 16 vCPUs (AMD EPYC), summing to 64 min.", "BoltzTraP2, band interpolation and Boltzmann transport (64 atoms, 24 bands, 234 irreducible k-points): 6 s on 4 vCPUs (AMD EPYC).", "Together these used 17 vCPU-hours."]}}